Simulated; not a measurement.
{"material": "GaN with Y on 4.17% of the cation sites, stress-free", "series": ["GaN with 2 X on cation sites, in a cell of 48 formula units, stress-free: the element X changes", "Wurtzites with 2 Y on cation sites, in a cell of 48 formula units, stress-free: the host changes", "GaN with n Y on cation sites, in a cell of 48 formula units, stress-free: the number n changes"], "method": "Plane-wave PAW DFT in our DFT code, with static nuclei, in a neutral periodic cell of 48 formula units, Ga46Y2N48. Structures were searched with the learned potential PET-MAD, which also proposed the steps, and relaxed on r²SCAN+rVV10's forces at the k-point (¼, ¼, ¼). Values in r²SCAN, PBEsol and LDA are each relaxed again in that functional, on its own lattice, and HSE06's are single points on the r²SCAN+rVV10 structures. Energies, gaps and charges are taken on four k-points that include Γ, after a search for lower electronic states, which also tries spin in the main method, and in the others if the gap is narrow. A gap is between the last filled and the first empty level there, a defect's included. The smooth cutoff is centred at 570 eV, or 510 eV in HSE06. The cell's size and c/a are free, and it keeps its hexagonal or cubic shape. The cations are in one fixed quasi-random arrangement. Coordinations are Hoppe's effective ones, with their weighted bond lengths. The layered structure is the wurtzite's own cell, relaxed with each column's mean buckling held at zero, so it needn't be a minimum. Rock salt and zinc blende have a quasi-random arrangement of their own. Two cells' levels are lined up by the mean electrostatic potential at their N atoms. There is no vibrational, surface or interface energy.", "known_errors": ["The checks against measurements give mean differences, for r²SCAN+rVV10 unless another method is named. Our marks were set beforehand. A value's is in brackets, and changes between compositions or stresses have to be within 50% of their size, with 80% going the right way.", "The lattice constant a, against AlScN and GaScN films: 0.8% off on 13 values (mark 1%); the changes are 31% off; 9 of 9 go the right way. This met our marks.", "The ratio c/a, against AlScN, AlBN, GaScN and ZnMgO films: 0.9% off on 20 values (mark 1.5%); the changes are 33% off; 12 of 12 go the right way. This met our marks.", "The HSE06 gap, against AlScN, AlBN, AlYN and ZnMgO films: 12% off on 13 values (mark 10%); the changes are 39% off; 7 of 8 go the right way. This missed our marks.", "The dopant's share past which rock salt is lower than wurtzite, against where it first appears in films: 33% off on 4 values (mark 25%). This missed our marks. It's 49% against 35 to 40% in AlScN, 37% against 58% in ZnMgO, and 19% against 30% in AlCrN.", "Other dopants weren't checked, nor the effects of vacancies or strain.", "VASP's r²SCAN+rVV10 differs by 1% on 7 energies (of 339 meV per formula unit on average).", "In undoped crystals, on 33 energies (of 350 meV per formula unit on average), the differences from the RPA are 3% for r²SCAN+rVV10, 5% for r²SCAN, 9% for PBEsol, 6% for LDA and 4% for HSE06.", "A doped cell's stress-free phases are searched twice, the second time harder. So a lower form may remain.", "Another quasi-random arrangement of the dopants changed 36 energies between phases by 5% on average, and 27 meV per formula unit at most."], "energy_over_the_wurtzite_phase_meV_per_formula_unit": {"layered hexagonal (held flat)": {"r²SCAN+rVV10": 454.6, "r²SCAN": 460.6, "PBEsol": 431.1, "LDA": 448.0, "HSE06": 455.3, "methods_agree_on_the_sign": "yes"}, "rock salt": {"r²SCAN+rVV10": 818.4, "r²SCAN": 873.6, "PBEsol": 782.5, "LDA": 799.9, "HSE06": 882.9, "methods_agree_on_the_sign": "yes"}, "zinc blende": {"r²SCAN+rVV10": 20.3, "r²SCAN": 20.6, "PBEsol": 17.7, "LDA": 17.0, "HSE06": 25.5, "methods_agree_on_the_sign": "yes"}}, "lowest_of_these": {"r²SCAN+rVV10": "wurtzite", "r²SCAN": "wurtzite", "PBEsol": "wurtzite", "LDA": "wurtzite", "HSE06": "wurtzite"}, "changes": {"from": "GaN, stress-free", "the layered hexagonal (held flat) phase's energy over the wurtzite phase's, in meV per formula unit": {"r²SCAN+rVV10": -35.6, "r²SCAN": -34.8, "PBEsol": -37.0, "LDA": -39.0, "HSE06": -34.4, "methods_agree_on_the_sign": "yes"}, "the rock salt phase's energy over the wurtzite phase's, in meV per formula unit": {"r²SCAN+rVV10": -72.9, "r²SCAN": -73.5, "PBEsol": -78.0, "LDA": -80.7, "HSE06": -72.2, "methods_agree_on_the_sign": "yes"}, "the zinc blende phase's energy over the wurtzite phase's, in meV per formula unit": {"r²SCAN+rVV10": 6.6, "r²SCAN": 6.6, "PBEsol": 6.1, "LDA": 6.2, "HSE06": 6.6, "methods_agree_on_the_sign": "yes"}, "the wurtzite phase's gap, in eV": {"r²SCAN+rVV10": 0.01, "r²SCAN": 0.02, "PBEsol": 0.03, "LDA": 0.01, "HSE06": 0.0, "methods_agree_on_the_sign": "too close to tell"}, "the wurtzite phase's last filled and first empty levels, in eV": {"HSE06": [-0.14, -0.14]}}, "phases": {"wurtzite": {"search": "PET-MAD relaxed 51 starts, of which 51 kept this phase, and r²SCAN+rVV10 refined 2.", "r²SCAN+rVV10": {"a_A": 3.202, "c_A": 5.199, "c_over_a": 1.623, "mean_u": 0.3776, "least_and_most_buckling_of_a_column_A": [0.5, 0.67], "volume_per_cation_site_A3": 23.09, "by_element": {"Ga": {"coordination": 4.0, "bond_A": 1.948, "bader_charge_e": 1.66}, "Y": {"coordination": 4.0, "bond_A": 2.19, "bader_charge_e": 2.0}, "N": {"coordination": 3.9, "bond_A": 1.952, "bader_charge_e": -1.68}}}, "r²SCAN": {"a_A": 3.21, "c_A": 5.209}, "PBEsol": {"a_A": 3.207, "c_A": 5.208}, "LDA": {"a_A": 3.177, "c_A": 5.163}, "gap_eV": {"r²SCAN+rVV10": 2.38, "r²SCAN": 2.38, "PBEsol": 1.92, "LDA": 2.14, "HSE06": 3.26}}, "layered hexagonal (held flat)": {"r²SCAN+rVV10": {"a_A": 3.332, "c_A": 4.705, "c_over_a": 1.412, "mean_u": 0.5, "least_and_most_buckling_of_a_column_A": [0.0, 0.0], "volume_per_cation_site_A3": 22.62, "by_element": {"Ga": {"coordination": 3.5, "bond_A": 1.944, "bader_charge_e": 1.7}, "Y": {"coordination": 4.5, "bond_A": 2.209, "bader_charge_e": 1.99}, "N": {"coordination": 3.5, "bond_A": 1.949, "bader_charge_e": -1.71}}}, "r²SCAN": {"a_A": 3.332, "c_A": 4.751}, "PBEsol": {"a_A": 3.339, "c_A": 4.715}, "LDA": {"a_A": 3.31, "c_A": 4.666}, "gap_eV": {"r²SCAN+rVV10": 1.83, "r²SCAN": 1.8, "PBEsol": 1.35, "LDA": 1.62, "HSE06": 2.65}, "last_filled_and_first_empty_levels'_shifts_from_the_wurtzite_phase_eV": {"HSE06": [0.58, -0.04]}}, "rock salt": {"search": "PET-MAD relaxed 51 starts, of which 51 kept this phase, and r²SCAN+rVV10 refined 2.", "r²SCAN+rVV10": {"a_A": 4.246, "volume_per_cation_site_A3": 19.14, "by_element": {"Ga": {"coordination": 5.9, "bond_A": 2.112, "bader_charge_e": 1.74}, "Y": {"coordination": 6.0, "bond_A": 2.272, "bader_charge_e": 2.03}, "N": {"coordination": 5.9, "bond_A": 2.117, "bader_charge_e": -1.76}}}, "r²SCAN": {"a_A": 4.255}, "PBEsol": {"a_A": 4.255}, "LDA": {"a_A": 4.217}, "gap_eV": {"r²SCAN+rVV10": 1.03, "r²SCAN": 1.0, "PBEsol": 0.43, "LDA": 0.47, "HSE06": 1.78}, "last_filled_and_first_empty_levels'_shifts_from_the_wurtzite_phase_eV": {"HSE06": [0.27, -1.21]}}, "zinc blende": {"search": "PET-MAD relaxed 51 starts, of which 51 kept this phase, and r²SCAN+rVV10 refined 2.", "r²SCAN+rVV10": {"a_A": 4.521, "volume_per_cation_site_A3": 23.1, "by_element": {"Ga": {"coordination": 4.0, "bond_A": 1.949, "bader_charge_e": 1.65}, "Y": {"coordination": 4.0, "bond_A": 2.186, "bader_charge_e": 1.99}, "N": {"coordination": 3.9, "bond_A": 1.953, "bader_charge_e": -1.66}}}, "r²SCAN": {"a_A": 4.53}, "PBEsol": {"a_A": 4.528}, "LDA": {"a_A": 4.487}, "gap_eV": {"r²SCAN+rVV10": 2.21, "r²SCAN": 2.21, "PBEsol": 1.75, "LDA": 1.98, "HSE06": 3.08}, "last_filled_and_first_empty_levels'_shifts_from_the_wurtzite_phase_eV": {"HSE06": [0.01, -0.18]}}}, "r²SCAN+rVV10_structure_of_the_wurtzite_phase": {"cell_A": [[9.607, 0.0, 0.0], [0.0, 11.093, 0.0], [0.0, 0.0, 10.398]], "fractional_positions": {"Ga": "0.9998 0.0015 0.9999; 0.1652 0.2519 0.9996; 0.0025 0.1675 0.2505; 0.1657 0.4190 0.2500; 0.9973 0.9989 0.5001; 0.1650 0.2569 0.5000; 0.0006 0.1667 0.7493; 0.1665 0.4176 0.7500; 0.9995 0.4999 0.0001; 0.1663 0.7479 0.0003; 0.0024 0.6672 0.2501; 0.1614 0.9135 0.2456; 0.9972 0.4994 0.5001; 0.1620 0.7455 0.4995; 0.0007 0.6657 0.7503; 0.1655 0.9155 0.7553; 0.3324 0.0009 0.0024; 0.5007 0.2501 0.0000; 0.3306 0.1731 0.2465; 0.4992 0.4117 0.2496; 0.5016 0.2557 0.4996; 0.3327 0.1683 0.7548; 0.4985 0.4160 0.7504; 0.3332 0.4999 0.0002; 0.4951 0.7511 0.9956; 0.3293 0.6676 0.2501; 0.5003 0.9183 0.2448; 0.3336 0.5006 0.4991; 0.5034 0.7460 0.5058; 0.3319 0.6658 0.7493; 0.5009 0.9176 0.7553; 0.6681 0.0011 0.9999; 0.8341 0.2487 0.0000; 0.6666 0.1660 0.2496; 0.8347 0.4103 0.2494; 0.6705 0.9983 0.4991; 0.8336 0.2478 0.4999; 0.6665 0.1667 0.7493; 0.8349 0.4146 0.7508; 0.6672 0.4945 0.9964; 0.8382 0.7531 0.9965; 0.8381 0.9216 0.2498; 0.6696 0.4972 0.5066; 0.8351 0.7510 0.5056; 0.6675 0.6660 0.7524; 0.8337 0.9183 0.7501", "Y": "0.3339 0.0008 0.4935; 0.6665 0.6668 0.2469", "N": "0.0018 0.0044 0.1868; 0.1642 0.2542 0.1868; 0.0019 0.1664 0.4393; 0.1644 0.4216 0.4380; 0.0013 0.0000 0.6887; 0.1669 0.2509 0.6888; 0.0006 0.1670 0.9371; 0.1663 0.4178 0.9382; 0.9979 0.5003 0.1886; 0.1659 0.7474 0.1871; 0.9960 0.6636 0.4387; 0.1476 0.9054 0.4307; 0.9994 0.4995 0.6882; 0.1662 0.7500 0.6882; 0.0009 0.6653 0.9371; 0.1657 0.9154 0.9432; 0.3299 0.0034 0.1949; 0.5001 0.2472 0.1870; 0.3328 0.1892 0.4314; 0.5028 0.4209 0.4386; 0.3326 0.0003 0.7057; 0.4995 0.2496 0.6885; 0.3323 0.1681 0.9425; 0.4978 0.4157 0.9373; 0.3344 0.5000 0.1892; 0.4797 0.7586 0.1789; 0.3338 0.6675 0.4395; 0.5203 0.9040 0.4300; 0.3333 0.4997 0.6873; 0.4995 0.7506 0.6940; 0.3312 0.6651 0.9361; 0.5007 0.9188 0.9419; 0.6686 0.0004 0.1873; 0.8353 0.2455 0.1884; 0.6653 0.1660 0.4386; 0.8331 0.4135 0.4387; 0.6661 0.0000 0.6880; 0.8336 0.2487 0.6879; 0.6668 0.1672 0.9377; 0.8356 0.4145 0.9377; 0.6673 0.4795 0.1810; 0.8524 0.7615 0.1813; 0.6705 0.6630 0.4589; 0.8341 0.9164 0.4387; 0.6673 0.4978 0.6943; 0.8347 0.7510 0.6934; 0.6672 0.6662 0.9443; 0.8338 0.9192 0.9368"}}, "run_times": ["one phase's search with PET-MAD, and its r²SCAN+rVV10 relaxations in our DFT code, 3 runs (96 atoms): 106 to 139 s each on 4 vCPUs (AMD EPYC).", "one phase's search with PET-MAD, and its r²SCAN+rVV10 relaxations in our DFT code, 3 runs (96 atoms): 101 to 115 s each on 8 vCPUs (AMD EPYC).", "one route's r²SCAN+rVV10 relaxations and elastic bands in our DFT code, with starts and steps from PET-MAD (96 atoms): 890 s on 4 vCPUs (AMD EPYC).", "r²SCAN+rVV10 single points in our DFT code, with a search for lower electronic states and Bader charges (96 atoms): 605 s on 8 vCPUs (AMD EPYC).", "the phases, bands and saddle relaxed again in r²SCAN, in our DFT code, with steps from PET-MAD (96 atoms): 637 s on 4 vCPUs (AMD EPYC).", "r²SCAN single points in our DFT code, with a search for lower electronic states (96 atoms): 300 s on 8 vCPUs (AMD EPYC).", "the phases, bands and saddle relaxed again in PBEsol, in our DFT code, with steps from PET-MAD (96 atoms): 472 s on 4 vCPUs (AMD EPYC).", "PBEsol single points in our DFT code, with a search for lower electronic states (96 atoms): 123 s on 8 vCPUs (AMD EPYC).", "the phases, bands and saddle relaxed again in LDA, in our DFT code, with steps from PET-MAD (96 atoms): 440 s on 4 vCPUs (AMD EPYC).", "LDA single points in our DFT code, with a search for lower electronic states (96 atoms): 122 s on 8 vCPUs (AMD EPYC).", "HSE06 single points in our DFT code, with a search for lower electronic states (96 atoms): 59 s on one H100."]}